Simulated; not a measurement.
{"formula": "GaAlAs2", "space_group": "P-4m2", "property": "a dopant's or impurity's charge states, levels and formation energy", "of": {"defect": "Cd on Al's site"}, "series": ["Guests on Al's site in GaAlAs2 (P-4m2)", "Cd on Al's site in different crystals"], "results": {"r²SCAN": {"method": {"name": "r²SCAN supercell at one k-point, searched from several starting structures in PBEsol, corrected for its size, and set against HSE06's band edges, with the energies of the states that are stable or nearly so from a larger supercell of 96 atoms at four k-points", "program": "VASP 6.6.1 for the supercells and the alignment of the band edges, and our DFT code for the host's permittivities, gap in HSE06 and competing phases, with our own scripts for the search, the relaxations and the size correction", "known_error": "As it's run here, 23 levels of single acceptors were 0.20 eV from measured ones on average, or 48% of their mean depth, and mostly too deep. It gave no value for 1 more, which may be the harder ones. The tests of the method as it's run here weren't blind: the calculation, and our rules for which values count, were refined after results on those cases had been seen, though nothing was fitted to them. With earlier builds and no larger supercell, a blind test missed our pass mark on 15 acceptors, whose depths were 0.20 eV from measured ones on average (75% of the mean depth), and mostly too large. Formation energies were checked only for 8 interstitial 3d metals in Si, and were 0.43 eV (16%) from measured ones on average, and mostly too low.", "formation_energies": "They are VASP's, all lowered by 0.01 eV, which is our DFT code's difference from it on single points at a charge of −1, each with its own elements. That is because VASP's PAW files here are lighter."}, "values": {"host_band_gap_in_HSE06_eV": 1.85, "stable_charges": [0, -1], "transition_levels": [{"charges": "0/-1", "above_valence_band_eV": 0.12, "below_conduction_band_eV": 1.73, "kind": "probably a shallow acceptor"}], "formation_energy_with_fermi_level_at_valence_band_top_eV": {"0": 1.11, "-1": 1.22}, "formation_energy_with_fermi_level_in_mid_gap_eV": 0.3, "growth_for_these_energies": {"favours_the_defect": "most", "chemical_potentials_from_elements_at_0_K_eV": {"Cd": -0.23, "Al": -1.15}, "in_equilibrium_with": ["solid CdAs₂ from the Materials Project", "solid Cd₃As₂ from the Materials Project", "solid AlAs from the Materials Project"]}, "unpaired_electrons": {"0": 1, "-1": 0}}, "bader_charges": {"method": "Bader's partition of r²SCAN's density in our DFT code, on VASP's structures and spins, in units of e. They are usually much smaller than formal charges.", "by_the_cell's_charge": {"0": {"guest": 0.53, "atom_that_it_replaces": 2.11, "nearest_neighbours": [{"element": "As", "count": 4, "mean_charge": -1.1, "in_the_perfect_crystal": -1.45}]}, "−1": {"guest": 0.52, "atom_that_it_replaces": 2.11, "nearest_neighbours": [{"element": "As", "count": 4, "mean_charge": -1.16, "in_the_perfect_crystal": -1.45}]}}}, "second_code": {"method": "Our DFT code repeated the stable states in r²SCAN as single points on VASP's structures and spins, with its own PAW files and its own energies of the elements. It then searched each for a lower electronic state, with the spin free and the atoms held. The structures, the band edges, any change in a larger supercell and any hydrogen-like estimate are taken from the first calculation, so those aren't checked.", "levels_above_valence_band": {"(0/−1)": {"VASP_eV": 0.12, "dft_eV": 0.12, "difference_as_percent_of_the_gap": -0.1}}, "formation_energy_from_the_elements_in_mid_gap": {"VASP_eV": 1.22, "dft_eV": 1.21, "difference_as_percent": -0.4}, "search_by_charge": {"0": "It found no state more than 0.05 eV lower.", "−1": "It found no state more than 0.05 eV lower."}}}, "HSE06": {"method": {"name": "HSE06 supercell at one k-point, with the atoms relaxed from where r²SCAN left them after a search in PBEsol, and corrected for its size, with r²SCAN's changes of energy in a larger supercell of 96 atoms at four k-points", "program": "Our DFT code, after the semilocal runs in VASP 6.6.1, with our own scripts for the search, the relaxations and the size correction", "known_error": "As it's run here, 22 levels of single acceptors were 0.12 eV from measured ones on average, or 29% of their mean depth. It gave no value for 2 more, which may be the harder ones. The tests of the method as it's run here weren't blind: the calculation, and our rules for which values count, were refined after results on those cases had been seen, though nothing was fitted to them."}, "values": {"host_band_gap_eV": 1.85, "stable_charges": [0, -1], "transition_levels": [{"charges": "0/-1", "above_valence_band_eV": 0.19, "below_conduction_band_eV": 1.65, "doubt": "Its hole may be widely spread, which in so small a cell makes it too deep"}]}}, "DD-RSH-CAM": {"method": {"name": "DD-RSH-CAM supercell at one k-point, with the atoms relaxed from where r²SCAN left them after a search in PBEsol, and corrected for its size, with r²SCAN's changes of energy in a larger supercell of 96 atoms at four k-points", "program": "Our DFT code, after the semilocal runs in VASP 6.6.1, with our own scripts for the search, the relaxations and the size correction", "known_error": "As it's run here, 20 levels of single acceptors were 0.53 eV from measured ones on average, or 122% of their mean depth, and mostly too deep. We count that as a miss. It gave no value for 4 more, which may be the harder ones. The tests of the method as it's run here weren't blind: the calculation, and our rules for which values count, were refined after results on those cases had been seen, though nothing was fitted to them."}, "values": {"host_band_gap_eV": 2.01, "stable_charges": [0, -1], "transition_levels": [{"charges": "0/-1", "above_valence_band_eV": 0.27, "below_conduction_band_eV": 1.74, "doubt": "Its hole may be widely spread, which in so small a cell makes it too deep"}]}}}, "agreement": "The functionals r²SCAN, HSE06 and DD-RSH-CAM agree that this defect can turn negative (an acceptor level), and that it is stable at a charge of 0 and −1. A level counts here however deep it is, and needn't dope the crystal. The one level that can be compared is (0/−1): r²SCAN, HSE06 and DD-RSH-CAM put it 6%, 10% and 13% of the way up their gaps, and differ by 7% of the gap. These results aren't independent: the hybrids start from r²SCAN's structures and spins, or from each other's, and try no other charge, and r²SCAN takes HSE06's band edges.", "formation_energy_from_the_elements_in_mid_gap": {"about": "The guest comes from its element at 0 K, and any atom that it replaces returns to its own, so no compound limits their chemical potentials. The Fermi level is in the middle of HSE06's gap, and each method has its own lowest charge there. The elements have r²SCAN's structures and magnetic orders in each method, but for weak moments and moves worth under 0.05 eV, and any change that r²SCAN found in a larger supercell is added in each. Unless it's noted otherwise, the r²SCAN and rev-vdW-DF2 values are VASP's, shifted by our DFT code's difference from it on single points in r²SCAN. The HSE06 value comes from the same code and supercells as its levels, with no dispersion forces. The rev-vdW-DF2 value comes from single points in VASP on r²SCAN's structures and spins, at each charge within 0.5 eV of the lowest in r²SCAN. HSE06's and rev-vdW-DF2's formation energies haven't been checked against measurements.", "r²SCAN": {"program": "VASP, shifted towards our DFT code", "charge": -1, "energy_eV": 1.21}, "HSE06": {"program": "our DFT code", "charge": -1, "energy_eV": 1.28, "by_charge_with_fermi_level_at_valence_band_top_eV": {"0": 2.01, "−1": 2.21}}, "rev-vdW-DF2": {"program": "VASP, shifted towards our DFT code", "charge": -1, "energy_eV": 1.29}, "agreement": {"on_the_sign": "they agree", "spread_eV": 0.08, "spread_as_percent_of_the_mean_size": 6}}, "explaining_quantities": {"about": "These are for the first supercell, and the charges that came out stable, except those whose energy is only an estimate. Each functional relaxes from the last one's structure, and stops once it's predicted to gain under 8 meV more (16 in r²SCAN, after its first step), so distances may be a few hundredths of an Å off its own minimum, or still the last one's. One k-point can split bonds that should be equal, by as much as 6% for a soft centre in a narrow gap, and so a splitting of that size doesn't show a real distortion. A guest's move off its site may be false too. Orbitals are Kohn–Sham ones at the supercell's one k-point, which misses the band edges, and count from that functional's own valence-band top with no correction for the cell's charge, so they aren't transition levels. The nearest atoms needn't all be bonded.", "host_band_edges_on_r²SCAN's_structure_with_the_mean_potentials_aligned": {"r²SCAN": {"valence_band_top_eV": 0.0, "conduction_band_bottom_eV": 1.45}, "HSE06": {"valence_band_top_eV": -0.2, "conduction_band_bottom_eV": 1.65}}, "host_static_permittivity_in_r²SCAN_principal_values": [11.8, 11.8, 11.8], "r²SCAN": {"moments_and_shares": "within VASP's atomic spheres", "nearest_atoms_of_the_replaced_atom_Å": {"As": [2.45, 2.45, 2.46, 2.45]}, "by_charge": {"0": {"nearest_atoms_Å": {"As": [2.58, 2.58, 2.61, 2.62]}, "guest_off_its_site_Å": 0.02, "largest_move_of_a_host_atom_Å": 0.16, "the_cell's_moment_μB": 1, "moment_on_the_guest_μB": 0.02, "highest_filled_orbital": {"eV": 0.0, "percent_on_the_guest": 3}, "lowest_empty_orbital": {"eV": 0.15, "percent_on_the_guest": 4}}, "-1": {"nearest_atoms_Å": {"As": [2.59, 2.59, 2.59, 2.59]}, "guest_off_its_site_Å": 0.01, "largest_move_of_a_host_atom_Å": 0.15, "the_cell's_moment_μB": 0, "highest_filled_orbital": {"eV": 0.08, "percent_on_the_guest": 5}, "lowest_empty_orbital": {"eV": 2.17, "percent_on_the_guest": 0}}}}, "HSE06": {"moments_and_shares": "Hirshfeld's and Voronoi's, in our DFT code", "nearest_atoms_of_the_replaced_atom_Å": {"As": [2.45, 2.45, 2.46, 2.45]}, "by_charge": {"0": {"no_atom_moved_in_this_functional": true, "nearest_atoms_Å": {"As": [2.58, 2.58, 2.61, 2.62]}, "guest_off_its_site_Å": 0.02, "largest_move_of_a_host_atom_Å": 0.16, "the_cell's_moment_μB": 1, "moment_on_the_guest_μB": 0.04, "highest_filled_orbital": {"eV": -0.05, "percent_on_the_guest": 3}, "lowest_empty_orbital": {"eV": 0.34, "percent_on_the_guest": 5}}, "-1": {"nearest_atoms_Å": {"As": [2.58, 2.58, 2.58, 2.58]}, "guest_off_its_site_Å": 0.01, "largest_move_of_a_host_atom_Å": 0.13, "the_cell's_moment_μB": 0, "highest_filled_orbital": {"eV": 0.03, "percent_on_the_guest": 4}, "lowest_empty_orbital": {"eV": 2.53, "percent_on_the_guest": 1}}}}, "DD-RSH-CAM": {"moments_and_shares": "Hirshfeld's and Voronoi's, in our DFT code", "nearest_atoms_of_the_replaced_atom_Å": {"As": [2.45, 2.45, 2.45, 2.45]}, "by_charge": {"0": {"nearest_atoms_Å": {"As": [2.57, 2.57, 2.62, 2.62]}, "guest_off_its_site_Å": 0.02, "largest_move_of_a_host_atom_Å": 0.17, "the_cell's_moment_μB": 1, "moment_on_the_guest_μB": 0.04, "highest_filled_orbital": {"eV": -0.04, "percent_on_the_guest": 3}, "lowest_empty_orbital": {"eV": 0.49, "percent_on_the_guest": 4}}, "-1": {"nearest_atoms_Å": {"As": [2.59, 2.59, 2.59, 2.59]}, "guest_off_its_site_Å": 0.01, "largest_move_of_a_host_atom_Å": 0.15, "the_cell's_moment_μB": 0, "highest_filled_orbital": {"eV": 0.04, "percent_on_the_guest": 4}, "lowest_empty_orbital": {"eV": 2.61, "percent_on_the_guest": 1}}}}}, "structure": {"host": {"relaxed_in": "r²SCAN", "relaxed_by": "our DFT code", "cell": {"a": 4.014, "c": 5.669}, "sites": [["Ga", "1a", 0, 0, 0], ["Al", "1c", 0.5, 0.5, 0.5], ["As", "2g", 0, 0.5, 0.2507]], "starting_structure": "an ordered model of a disordered alloy, made by putting other elements into a structure from the Materials Project or the Crystallography Open Database and relaxing it with the learned potential PET-OMat"}, "defect_in_r²SCAN": {"supercell_vectors_Å": [[-4.014, -8.028, -5.669], [4.014, -8.028, 5.669], [-8.028, 4.014, 5.669]], "the_16_nearest_atoms_from_the_guest_by_charge_Å": {"0": [["As", 2.12, 0.0, -1.47], ["As", -2.12, -0.01, -1.47], ["As", 0.0, -2.1, 1.55], ["As", 0.01, 2.11, 1.55], ["Al", 0.01, -4.0, 0.02], ["Al", 0.0, 4.0, 0.01], ["Ga", -2.04, 1.99, -2.85], ["Ga", 2.03, 2.0, -2.85], ["Al", 4.03, 0.01, 0.01], ["Ga", 2.04, -2.01, -2.84], ["Ga", -2.03, -2.01, -2.85], ["Al", -4.04, -0.01, -0.02], ["Ga", -2.01, 2.03, 2.88], ["Ga", -2.02, -2.03, 2.89], ["Ga", 2.02, -2.04, 2.89], ["Ga", 2.02, 2.04, 2.89]], "-1": [["As", -2.12, -0.01, -1.49], ["As", 0.0, -2.11, 1.51], ["As", 2.12, 0.0, -1.49], ["As", 0.01, 2.11, 1.51], ["Al", 0.0, -4.01, 0.04], ["Al", -0.02, 4.01, 0.03], ["Al", 4.02, 0.02, 0.0], ["Ga", -2.05, 1.99, -2.85], ["Ga", 2.03, 2.0, -2.85], ["Al", -4.03, -0.01, -0.03], ["Ga", 2.03, -2.0, -2.85], ["Ga", -2.0, 2.04, 2.86], ["Ga", -2.05, -2.01, -2.84], ["Ga", -2.01, -2.03, 2.87], ["Ga", 1.99, -2.04, 2.87], ["Ga", 2.0, 2.05, 2.88]]}}}, "notes": {"on all the methods": ["Charges from +1 to −1 were calculated, in a supercell of 48 atoms whose images lie 10.6 Å apart. There, at one mean-value k-point, away from Γ, VASP relaxed 17 defect structures with PBEsol, and then, with r²SCAN, the best at each charge that the defect held. A relaxation stops, often at its first step in the second functional, once it is predicted to gain under 4 meV more in the first or 8 meV in the second (16 after its first step), and that gain is counted. One that runs out of steps may have up to 50 meV left. The size correction (after Kumagai and Oba) uses a static permittivity of 11.8. Of the structures in PBEsol, 8 began from random distortions, at charges of 0 and −1. Where PBEsol left other forms near the best there, the lowest few were relaxed in r²SCAN too. That stage found no clearly lower state that is counted.", "Only the nearest neighbours are listed, so longer bonds may be left out.", "Every value leaves out spin–orbit coupling, which in r²SCAN narrows the host's gap by 0.10 eV (7%).", "The host was relaxed with its symmetry kept. On a coarser k-mesh that both codes took, VASP's gap with the supercell's PAW files differs from our DFT code's in HSE06 by −0.003 eV (−0.2%), and in DD-RSH-CAM by −0.003 eV (−0.2%).", "DD-RSH-CAM's share of exact exchange comes from the electronic permittivity in r²SCAN, and wasn't made self-consistent. Fitted to the screening in the random-phase approximation on r²SCAN's bands, its inverse range is 1.20 Å⁻¹.", "The search can still miss a lower structure. In 91 settled defects of a random sample, twelve further random starting structures at each charge that they held lowered the least energy at some Fermi level by over 0.1 eV in 11, in r²SCAN's first supercell. The median of those falls was 0.4 eV (17% of the gap), and the largest 1.9 eV. Counting unstable charges too, 27 of 424 states fell by over 0.1 eV. This record's values include no such further random structures.", "To scale any error here, 0.1 eV is 5.4% of this crystal's gap in HSE06. The tests and other runs of ours that the methods' notes cite mostly used earlier builds of the programs."], "on r²SCAN": ["Aligned by the mean electrostatic potential, HSE06's valence-band top lies 0.20 eV below r²SCAN's, and its conduction-band bottom 0.19 eV above r²SCAN's, whose gap is 1.45 eV with the supercell's settings. Unless it is said below, a deep level stays put while those edges move, so its depth changes by that edge's shift.", "With r²SCAN, VASP also relaxed the states that are stable or nearly so in a larger supercell, of 96 atoms whose images lie 13.9 Å apart, and corrected them likewise. That changed their energies by +0.09 eV at 0 and −0.01 eV at −1. In that cell they and the perfect crystal were last relaxed with four k-points in place of one, which by itself changed their energies by up to 0.01 eV, except that a state with a trapped or a widely spread carrier kept one, and takes that change from a state without it. The results include those changes, while the structures are the first cell's. Any other charge takes the change of the nearest one that was repeated. Counting from the valence-band top, the first cell alone gave (0/−1) at 0.21 eV.", "At a charge of 0 the hole has a wide orbital made of the band's own states, so that hole's energy is counted from the valence-band top, and moves with it from r²SCAN to HSE06.", "At a charge of −1, it has 4 As at 2.59 Å, where Al had 4 As at 2.45 Å. At a charge of 0, with one unpaired electron and 38% of the atoms' spin on four As, it has 4 As at 2.58 to 2.62 Å, where Al had 4 As at 2.45 Å.", "These energies put the crystal 4 meV per atom above its competing phases of other formulas, which is within the functional's error, so it is taken as level with them, which narrows the chemical potentials' range or fixes them.", "With the Fermi level less than 0.62 eV below the conduction-band bottom its energy is below zero, so it would form until it had pushed the Fermi level back.", "The level (0/−1) is probably shallow, since nearly all of its depth is the correction for the cell's size.", "The chemical potentials rest on energies at 0 K in r²SCAN, by our DFT code, of the elements, the host and any competing phases, each relaxed within its symmetry and searched for lower magnetic states in small cells. Those phases were picked from lists of known and predicted crystals by earlier calculations and learned potentials' estimates, so one may have been missed. Unmeasured cells that seem to be only the host with a little of the guest weren't counted."], "on HSE06": ["Our DFT code then relaxed the perfect cell and two of the defect's structures in HSE06, on the same lattice. The perfect cell's atoms hardly moved. The valence-band top and the gap of 1.85 eV are HSE06's by our DFT code for the crystal's own cell, whose atoms were relaxed likewise, but on a k-mesh and with its symmetry kept. That hardly changed the gap.", "A carrier is widely spread in the hybrid. In so small a cell such a hole's exchange with itself and the size correction tend to make its level too deep, and it may really be shallow.", "At each structure's end our DFT code searched for a lower electronic state, with the net spin free. The atoms were held in that search, so it can miss a state that is lower only once they have moved. For the states that count it found none more than 0.03 eV lower.", "With r²SCAN, VASP also relaxed the states that are stable or nearly so in a larger supercell, of 96 atoms whose images lie 13.9 Å apart, and corrected them likewise. That changed their energies by +0.09 eV at 0 and −0.01 eV at −1. In that cell they and the perfect crystal were last relaxed with four k-points in place of one, which by itself changed their energies by up to 0.01 eV, except that a state with a trapped or a widely spread carrier kept one, and takes that change from a state without it. HSE06 wasn't run in that cell, and its energies at those charges are given the same changes. Any other charge takes the change of the nearest one that was repeated.", "As the Fermi level rises through the gap, the defect's charge goes from 0 to −1. (0/−1) lies 0.19 eV above the valence-band top and 1.65 eV below the conduction-band bottom. No positive state was found to be stable in the gap.", "Counting from the valence-band top, the study from r²SCAN's energies, in the same gap, has (0/−1) at 0.12 eV.", "At a charge of −1, it has 4 As at 2.58 Å, where Al had 4 As at 2.45 Å. At a charge of 0, with one unpaired electron and 31% of the atoms' spin on three As, it has 4 As at 2.58 to 2.62 Å, where Al had 4 As at 2.45 Å.", "The defect's own relaxation in HSE06 gained 0.00 eV at 0 and 0.00 eV at −1. At a charge of 0 a carrier has a wide orbital, which in so small a cell gains up to 0.12 eV too much by exchange with itself, so it may be bound that much less.", "The following capture's numbers are only for information, and aren't settled, since a carrier has a wide orbital, which so small a cell confines. At a charge of 0 the defect can capture an electron from the conduction-band bottom, which frees 1.65 eV. The atoms then move, by 0.9 amu^½ Å in mass-weighted distance, and give 0.07 eV to phonons, so the emission peaks at 1.58 eV. Of that relaxation, 0.03 eV is the correction for the cell's size, mostly for the ions' polarisation beyond it. The motion and its forces are only those within the cell. They relax too little within the cell for the phonons' energy to be told from noise, but by a classical estimate the band is 0.15 eV wide at half its height at 300 K. As it came, that energy is 35 meV, for a Huang–Rhys factor of 2.1, which is only for information. The two states' parabolas cross 8.4 eV up, which is the classical barrier to capture without light. Any error in HSE06's gap passes into these energies."], "on DD-RSH-CAM": ["Our DFT code then relaxed the perfect cell and two of the defect's structures in DD-RSH-CAM, on the same lattice. The perfect cell's atoms moved by up to 0.01 Å, which gained 0.01 eV, and the defect's structures were given the same moves beforehand. The valence-band top and the gap of 2.01 eV are DD-RSH-CAM's by our DFT code for the crystal's own cell, whose atoms were relaxed likewise, but on a k-mesh and with its symmetry kept. That narrowed the gap by 0.01 eV. DD-RSH-CAM's share of exact exchange falls from 100% at short range to 10% at long range, which is the inverse of the crystal's electronic permittivity, and is half way between at 0.4 Å.", "A carrier is widely spread in the hybrid. In so small a cell such a hole's exchange with itself and the size correction tend to make its level too deep, and it may really be shallow.", "At each structure's end our DFT code searched for a lower electronic state, with the net spin free. The atoms were held in that search, so it can miss a state that is lower only once they have moved. For the states that count it found none more than 0.03 eV lower.", "With r²SCAN, VASP also relaxed the states that are stable or nearly so in a larger supercell, of 96 atoms whose images lie 13.9 Å apart, and corrected them likewise. That changed their energies by +0.09 eV at 0 and −0.01 eV at −1. In that cell they and the perfect crystal were last relaxed with four k-points in place of one, which by itself changed their energies by up to 0.01 eV, except that a state with a trapped or a widely spread carrier kept one, and takes that change from a state without it. DD-RSH-CAM wasn't run in that cell, and its energies at those charges are given the same changes. Any other charge takes the change of the nearest one that was repeated.", "As the Fermi level rises through the gap, the defect's charge goes from 0 to −1. (0/−1) lies 0.27 eV above the valence-band top and 1.74 eV below the conduction-band bottom. No positive state was found to be stable in the gap.", "Counting from the valence-band top, the study from r²SCAN's energies, in HSE06's gap of 1.8 eV, has (0/−1) at 0.12 eV. That puts (0/−1) 1.73 eV below HSE06's conduction-band bottom.", "At a charge of −1, it has 4 As at 2.59 Å, where Al had 4 As at 2.45 Å. At a charge of 0, with one unpaired electron and 32% of the atoms' spin on three As, it has 4 As at 2.57 to 2.62 Å, where Al had 4 As at 2.45 Å.", "The defect's own relaxation in DD-RSH-CAM gained 0.00 eV at 0 and 0.00 eV at −1. At a charge of 0 a carrier has a wide orbital, which in so small a cell gains up to 0.19 eV too much by exchange with itself, so it may be bound that much less.", "The following capture's numbers are only for information, and aren't settled, since a carrier has a wide orbital, which so small a cell confines. At a charge of 0 the defect can capture an electron from the conduction-band bottom, which frees 1.74 eV. The atoms then move, by 0.9 amu^½ Å in mass-weighted distance, and give 0.08 eV to phonons, so the emission peaks at 1.66 eV. Of that relaxation, 0.03 eV is the correction for the cell's size, mostly for the ions' polarisation beyond it. The motion and its forces are only those within the cell. They relax too little within the cell for the phonons' energy to be told from noise, but by a classical estimate the band is 0.15 eV wide at half its height at 300 K. As it came, that energy is 34 meV, for a Huang–Rhys factor of 2.3, which is only for information. The two states' parabolas cross 8.6 eV up, which is the classical barrier to capture without light. Any error in DD-RSH-CAM's gap passes into these energies."]}, "run_times": ["HSE06 single point, with a search for lower states, in our DFT code, 2 runs (48 atoms): 70 to 100 s each on 8 vCPUs (AMD EPYC).", "HSE06 relaxation, with a search for lower states, in our DFT code, 3 runs (48 atoms): 65 to 284 s each on 8 vCPUs (AMD EPYC).", "HSE06 band edges of the host in our DFT code (4 atoms): 5 s on 16 vCPUs (AMD EPYC).", "HSE06 relaxation of the host's own cell in our DFT code (4 atoms): 9 s on 8 vCPUs (AMD EPYC).", "HSE06 band edges of the host in our DFT code (4 atoms): 15 s on 8 vCPUs (Intel Xeon).", "DD-RSH-CAM single point, with a search for lower states, in our DFT code, 2 runs (48 atoms): 80 to 183 s each on 8 vCPUs (AMD EPYC).", "DD-RSH-CAM relaxation, with a search for lower states, in our DFT code, 3 runs (48 atoms): 120 to 1,240 s each on 8 vCPUs (AMD EPYC, Intel Xeon).", "DD-RSH-CAM band edges of the host in our DFT code (4 atoms): 6 s on 16 vCPUs (AMD EPYC).", "DD-RSH-CAM relaxation of the host's own cell in our DFT code (4 atoms): 11 s on 8 vCPUs (AMD EPYC).", "DD-RSH-CAM band edges of the host in our DFT code (4 atoms): 22 s on 8 vCPUs (Intel Xeon).", "HSE06 single point of a reference in our DFT code, 2 runs (1 to 2 atoms): 11 to 17 s each on 8 vCPUs (AMD EPYC).", "r²SCAN single point, with a search for lower states, in our DFT code, 3 runs (48 atoms): 27 to 64 s each on 8 vCPUs (AMD EPYC).", "r²SCAN single point of a reference in our DFT code, 2 runs (1 to 2 atoms): 2 to 5 s each on 8 vCPUs (AMD EPYC)."]}